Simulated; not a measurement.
{"material": "amorphous SiO₂/largely crystalline HfO₂ with an oxide layer of 75% Pm and 25% Pb", "family": "dipole layers between amorphous silica and largely crystalline hafnia", "design": {"dopant": "Pm", "codopant": "Pb", "share": 25}, "added_cations_1e14_per_cm2": {"Pb": 1.81, "Pm": 5.44}, "method": "Learned potentials made this structure. NEP89 quenched the two films, and PET-MAD relaxed them, and then, with every mass set to 25 u, melted the middle of the stack at 5000 K, held it at 3200 K for 4.5 ps, cooled it to 1400 K in 9 ps and then to 100 K, and relaxed it. r²SCAN in our DFT code at 500 eV (PAW, Γ point, dipole correction) then relaxed it for up to 12 steps, towards 0.12 eV/Å. Atoms tagged 0 stayed where the potentials put them, and those tagged 2 moved as one body. The undoped stacks' and crystalline oxides' values were calculated beforehand in our DFT code, with the same PAW files. A threshold shift is the vacuum step of a blank, which is the same stack with a layer of HfO₂, less this stack's. The learned potential is poor for open 4f shells, so it melted La in place of Pm, and only the DFT relaxation tells the two apart. There Pm is trivalent, with its 4f electrons held in the core, so their levels are left out of the gap.", "check_against_measurements": "This method missed its check: for six elements, differences between mean shifts were 0.32 V off, where 0.25 was allowed and predicting no change gives 0.44. That supports a large change's direction, and not its size. The other quantities are unchecked. No measured shift was compared for Pb. No measured shift was compared for Pm.", "limits": "There is no silicon channel, gate metal or fixed charge, and the layer was put at the interface by hand. The potentials have no explicit long-range electrostatics. PET-MAD's energies favour large dipoles more than r²SCAN's do, so it probably exaggerates differences between layers. The slab's free faces can set its gap. The melt's height is fixed by an assumed volume for each oxide, which the added thickness mostly repeats.", "note": "This is one small glass. Its step scatters from glass to glass by 0.6 to 1.2 V, depending on the layer, so only the mean of many is a prediction. A state's shares are as our DFT code divides it among the atoms, and another division would give other shares.", "caution": "Some of these results are doubtful; see the notes after them.", "zero_of_the_shifts": "The blank only adds HfO₂ to HfO₂, which should shift nothing, yet its vacuum step lies 0.26 ± 0.05 V from that of the stack with no layer, for an unknown cause. So the zero of these shifts is unsure by about that much, and those from the blank were mostly more negative than the measured ones.", "threshold_shift_of_all_cells_V": {"mean": -0.621, "standard_error": 0.069, "cells": 128, "mean_from_the_stack_with_no_layer": -0.356}, "r2SCAN": {"vacuum_step_hafnia_less_silica_eV": -1.563, "slab_gap_eV": 3.974, "highest_filled_state_shares": {"O": 0.75, "Si": 0.01, "Hf": 0.03, "Pm": 0.01, "Pb": 0.2}, "lowest_empty_state_shares": {"O": 0.41, "Si": 0.02, "Hf": 0.09, "Pm": 0.05, "Pb": 0.43}, "threshold_shift_V": -0.081, "largest_force_left_eV_per_angstrom": 0.251, "dopants": {"Pb": {"effective_coordination_number": 3.82, "oxygen_bond_angstrom": 2.404, "share_of_its_oxygens_on_Si": 0.6, "share_of_its_oxygens_on_Hf": 0.6}, "Pm": {"effective_coordination_number": 5.27, "oxygen_bond_angstrom": 2.351, "share_of_its_oxygens_on_Si": 0.57, "share_of_its_oxygens_on_Hf": 0.57}}, "Si_O_Si_bridges": 40, "oxygens_on_one_Si": 16, "O_O_bonds": 0}, "structure_from_the_learned_potentials": {"cell_angstrom": [10.5, 10.5, 29.0], "elements": "O Si Si O O Si Si O O Si O O Si O O O O O Si O O O O O O O O O Si O O Si O O O Si Si O O O Si O O O Si O O Si O O Si Si Si O Si O O O O Si O O Si Si Si O Si Si O O O O O O Hf O Hf Hf O O O O Hf Hf O Hf O O O O O O Hf Hf O O Hf Hf O O Hf O O Hf Hf O O O O Hf Hf O O Hf O O Hf O O O O O Hf O O Hf O Hf O Hf O O O O Hf O O O Hf O O O O Hf O O Pm O O Pm Pm O Pm O O Pb O Pm Pb O Pm O O", "tags": "0111010000010110100011110101010100000000111101111010001110010101110110011122112221212211122212112211221222211112112111221212121112222212112211211111111111111111111", "positions_angstrom": [[0.079, 10.281, 7.434], [9.594, 4.982, 14.685], [7.098, 6.64, 9.777], [0.981, 3.466, 9.589], [1.404, 2.57, 7.23], [6.782, 3.707, 8.776], [5.028, 10.358, 6.798], [2.867, 2.865, 5.12], [10.083, 4.404, 7.453], [9.795, 4.608, 5.842], [2.537, 8.238, 8.202], [8.025, 3.072, 9.579], [1.362, 2.436, 5.608], [9.018, 8.947, 11.877], [7.144, 0.433, 10.099], [9.0, 10.304, 5.275], [8.658, 6.884, 10.232], [5.268, 10.115, 8.377], [1.043, 3.939, 8.03], [8.203, 4.44, 5.491], [8.792, 9.19, 9.1], [6.126, 6.228, 11.019], [0.932, 1.252, 11.46], [0.456, 8.451, 10.101], [4.459, 1.349, 6.494], [5.158, 1.713, 11.998], [0.972, 0.906, 5.218], [5.319, 9.504, 11.065], [0.024, 10.211, 5.796], [10.271, 7.671, 15.838], [4.045, 9.175, 6.265], [4.639, 2.88, 11.014], [6.815, 3.069, 7.274], [0.403, 8.743, 5.275], [2.076, 5.134, 7.635], [9.358, 0.05, 8.486], [3.682, 5.298, 7.857], [0.218, 3.483, 5.081], [10.279, 6.094, 5.392], [7.656, 1.917, 5.155], [3.337, 7.433, 13.292], [8.318, 5.359, 15.576], [9.784, 3.342, 14.419], [3.126, 2.381, 10.581], [0.621, 7.326, 6.015], [4.061, 5.513, 9.432], [4.44, 4.339, 11.737], [6.108, 9.637, 9.671], [6.549, 8.093, 9.264], [2.228, 7.192, 5.804], [0.612, 6.489, 16.561], [4.264, 2.882, 5.966], [7.805, 0.562, 6.02], [8.265, 0.832, 7.565], [8.278, 1.658, 10.291], [5.512, 3.156, 9.658], [6.966, 5.345, 8.763], [6.435, 10.212, 6.016], [4.238, 3.925, 7.223], [4.575, 5.768, 10.957], [4.31, 6.599, 7.103], [1.382, 6.225, 9.729], [3.308, 7.849, 6.813], [1.533, 2.643, 10.894], [1.187, 7.561, 8.892], [9.657, 1.078, 9.664], [7.058, 3.302, 5.703], [9.339, 8.391, 10.41], [3.657, 6.868, 11.734], [5.545, 3.432, 5.086], [0.199, 7.421, 7.6], [9.782, 5.896, 13.371], [9.571, 7.213, 20.321], [7.132, 0.198, 20.149], [4.207, 3.735, 22.393], [0.325, 3.738, 23.867], [5.918, 8.982, 19.711], [3.091, 7.444, 18.699], [5.623, 5.49, 21.91], [3.093, 5.485, 22.105], [2.767, 0.234, 23.915], [10.248, 6.051, 17.9], [6.871, 1.984, 23.493], [10.247, 1.866, 13.081], [8.344, 5.486, 22.105], [6.872, 8.984, 23.493], [2.983, 3.659, 16.625], [6.877, 7.201, 19.495], [5.68, 7.461, 16.028], [8.016, 7.234, 23.917], [5.576, 3.738, 23.865], [5.62, 1.988, 21.908], [3.253, 3.527, 18.606], [1.622, 8.983, 23.495], [2.022, 9.339, 18.899], [3.514, 0.044, 16.368], [1.622, 5.484, 23.496], [4.208, 7.236, 22.394], [4.508, 0.168, 20.166], [1.553, 7.03, 19.866], [1.622, 1.984, 23.493], [0.326, 0.238, 23.866], [9.938, 1.723, 18.005], [9.459, 3.735, 22.393], [9.458, 7.237, 22.393], [0.325, 7.24, 23.869], [0.371, 1.989, 21.909], [3.507, 6.158, 14.218], [9.142, 0.345, 13.841], [0.156, 5.542, 19.823], [5.757, 5.499, 19.659], [3.094, 8.984, 22.105], [4.593, 2.001, 18.311], [0.356, 2.154, 19.722], [8.017, 0.234, 23.916], [2.035, 1.704, 18.619], [8.404, 0.226, 18.569], [9.579, 9.06, 18.224], [2.766, 7.232, 23.918], [3.093, 1.987, 22.104], [9.648, 3.734, 20.236], [8.343, 8.986, 22.105], [4.933, 9.265, 15.668], [2.768, 3.734, 23.919], [3.97, 5.532, 18.436], [9.457, 0.236, 22.392], [9.932, 0.27, 20.209], [5.992, 2.014, 19.789], [4.434, 7.32, 20.269], [4.207, 0.236, 22.392], [5.575, 0.24, 23.866], [0.373, 5.49, 21.911], [8.344, 1.986, 22.103], [5.575, 7.238, 23.868], [0.265, 8.81, 19.763], [0.372, 8.988, 21.909], [4.487, 8.869, 18.138], [6.987, 9.418, 17.918], [6.872, 5.484, 23.495], [5.622, 8.988, 21.91], [6.908, 3.828, 19.844], [4.426, 3.706, 20.279], [8.018, 3.734, 23.917], [3.453, 0.233, 18.332], [4.142, 8.766, 13.8], [6.418, 5.293, 17.688], [4.621, 5.409, 16.029], [1.074, 1.092, 14.382], [2.148, 6.884, 16.937], [7.865, 7.287, 17.206], [0.983, 5.865, 11.87], [7.224, 1.801, 18.13], [7.067, 0.081, 12.801], [6.329, 10.253, 14.864], [0.52, 5.129, 15.619], [3.482, 10.489, 11.903], [1.778, 7.888, 13.084], [10.45, 9.015, 13.992], [8.163, 3.802, 17.792], [8.467, 1.896, 11.864], [1.078, 2.467, 16.13], [1.129, 3.569, 12.181], [1.481, 4.006, 19.411]]}, "structure_after_r2SCAN": {"cell_angstrom": [10.5, 10.5, 29.0], "elements": "O Si Si O O Si Si O O Si O O Si O O O O O Si O O O O O O O O O Si O O Si O O O Si Si O O O Si O O O Si O O Si O O Si Si Si O Si O O O O Si O O Si Si Si O Si Si O O O O O O Hf O Hf Hf O O O O Hf Hf O Hf O O O O O O Hf Hf O O Hf Hf O O Hf O O Hf Hf O O O O Hf Hf O O Hf O O Hf O O O O O Hf O O Hf O Hf O Hf O O O O Hf O O O Hf O O O O Hf O O Pm O O Pm Pm O Pm O O Pb O Pm Pb O Pm O O", "tags": "0111010000010110100011110101010100000000111101111010001110010101110110011122112221212211122212112211221222211112112111221212121112222212112211211111111111111111111", "positions_angstrom": [[0.079, 10.281, 7.434], [9.544, 5.024, 14.321], [7.055, 6.629, 9.69], [1.076, 3.447, 9.576], [1.404, 2.57, 7.23], [6.805, 3.73, 8.755], [5.028, 10.358, 6.798], [2.867, 2.865, 5.12], [10.083, 4.404, 7.453], [9.795, 4.608, 5.842], [2.537, 8.238, 8.202], [8.087, 3.132, 9.535], [1.362, 2.436, 5.608], [8.742, 8.832, 11.668], [7.149, 0.493, 10.062], [9.0, 10.304, 5.275], [8.638, 6.812, 10.004], [5.268, 10.115, 8.377], [1.043, 3.939, 8.03], [8.203, 4.44, 5.491], [8.706, 9.179, 8.97], [6.183, 6.153, 10.983], [1.051, 1.173, 11.36], [0.36, 8.492, 10.036], [4.459, 1.349, 6.494], [5.327, 1.817, 12.074], [0.972, 0.906, 5.218], [5.366, 9.623, 11.14], [0.024, 10.211, 5.796], [10.012, 7.652, 15.547], [4.045, 9.175, 6.265], [4.727, 2.887, 11.036], [6.815, 3.069, 7.274], [0.403, 8.743, 5.275], [2.076, 5.134, 7.635], [9.358, 0.05, 8.486], [3.682, 5.298, 7.857], [0.218, 3.483, 5.081], [10.279, 6.094, 5.392], [7.656, 1.917, 5.155], [3.38, 7.468, 13.268], [8.229, 5.428, 15.139], [9.728, 3.392, 14.125], [3.256, 2.324, 10.565], [0.621, 7.326, 6.015], [4.059, 5.515, 9.428], [4.416, 4.356, 11.725], [6.081, 9.682, 9.699], [6.469, 8.107, 9.319], [2.228, 7.192, 5.804], [0.417, 6.536, 16.292], [4.264, 2.882, 5.966], [7.805, 0.562, 6.02], [8.265, 0.832, 7.565], [8.296, 1.712, 10.251], [5.575, 3.184, 9.678], [6.887, 5.364, 8.651], [6.435, 10.212, 6.016], [4.238, 3.925, 7.223], [4.617, 5.77, 10.933], [4.31, 6.599, 7.103], [1.38, 6.272, 9.798], [3.308, 7.849, 6.813], [1.661, 2.572, 10.831], [1.179, 7.576, 8.904], [9.668, 1.069, 9.662], [7.058, 3.302, 5.703], [9.241, 8.315, 10.23], [3.73, 6.902, 11.695], [5.545, 3.432, 5.086], [0.199, 7.421, 7.6], [9.943, 5.999, 13.064], [9.515, 7.192, 19.975], [7.089, 0.118, 19.705], [4.167, 3.705, 22.025], [0.285, 3.708, 23.5], [5.847, 8.93, 19.366], [3.01, 7.416, 18.343], [5.583, 5.46, 21.542], [3.053, 5.455, 21.737], [2.727, 0.204, 23.548], [10.012, 6.067, 17.589], [6.831, 1.954, 23.126], [10.397, 1.775, 12.978], [8.304, 5.456, 21.738], [6.832, 8.954, 23.126], [3.016, 3.726, 16.267], [6.832, 7.193, 19.098], [5.739, 7.34, 15.773], [7.976, 7.204, 23.55], [5.536, 3.708, 23.498], [5.58, 1.958, 21.54], [3.207, 3.547, 18.222], [1.582, 8.953, 23.127], [1.944, 9.326, 18.536], [3.756, 0.052, 16.088], [1.582, 5.454, 23.128], [4.168, 7.206, 22.027], [4.461, 0.144, 19.806], [1.492, 6.995, 19.528], [1.582, 1.954, 23.126], [0.286, 0.208, 23.499], [9.872, 1.681, 17.631], [9.419, 3.705, 22.026], [9.418, 7.207, 22.026], [0.285, 7.21, 23.502], [0.331, 1.959, 21.542], [3.398, 6.091, 14.083], [9.437, 0.129, 13.573], [0.09, 5.522, 19.47], [5.719, 5.468, 19.301], [3.054, 8.954, 21.738], [4.531, 2.01, 17.991], [0.287, 2.114, 19.335], [7.977, 0.204, 23.548], [1.989, 1.719, 18.274], [8.327, 0.184, 18.11], [9.437, 8.978, 17.898], [2.726, 7.202, 23.55], [3.053, 1.957, 21.737], [9.615, 3.7, 19.882], [8.303, 8.956, 21.738], [5.262, 9.285, 15.656], [2.728, 3.704, 23.551], [3.981, 5.558, 18.003], [9.417, 0.206, 22.024], [9.863, 0.245, 19.824], [5.946, 1.978, 19.415], [4.388, 7.271, 19.922], [4.167, 0.206, 22.025], [5.535, 0.209, 23.498], [0.333, 5.46, 21.543], [8.304, 1.956, 21.736], [5.535, 7.208, 23.501], [0.192, 8.791, 19.4], [0.332, 8.958, 21.542], [4.428, 8.818, 17.847], [6.839, 9.414, 17.364], [6.832, 5.454, 23.127], [5.582, 8.958, 21.543], [6.862, 3.778, 19.495], [4.352, 3.753, 19.914], [7.978, 3.704, 23.55], [3.386, 0.228, 17.98], [4.24, 8.715, 13.806], [6.45, 5.214, 17.358], [4.724, 5.32, 15.704], [1.256, 1.454, 14.351], [1.913, 6.954, 16.698], [7.806, 7.214, 16.874], [1.394, 5.711, 11.893], [7.144, 1.772, 17.73], [7.247, 0.102, 12.595], [6.545, 10.215, 14.601], [0.417, 5.175, 15.35], [3.625, 10.62, 12.278], [1.821, 7.906, 12.991], [10.213, 8.52, 13.494], [8.14, 3.74, 17.395], [8.506, 1.923, 11.825], [0.94, 2.816, 15.933], [1.285, 3.496, 12.122], [1.329, 4.025, 18.779]]}, "notes_on_the_results": {"known_limit": "Where our DFT code holds a lanthanide's 4f shell in the core, it uses pslibrary's PAW files with an added f projector. That projector was set by agreement with VASP, so a repeat in VASP isn't wholly independent. "}, "run_times": ["melt and quench of 2 cells with the learned potential PET-MAD, 64 runs (163 atoms): 2,333 to 4,987 s each on 4 vCPUs (AMD EPYC, Intel Xeon).", "r²SCAN relaxation in our DFT code, 128 runs (163 atoms): 156 to 1,598 s each on 16 vCPUs (AMD EPYC, Intel Xeon).", "HSE06 single point in our DFT code, 4 runs (163 atoms): 1,265 to 1,348 s each on 16 vCPUs (AMD EPYC, Intel Xeon)."]}